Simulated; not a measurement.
{"formula": "FrMnF4·2H2O", "space_group": "C2/c", "property": "electric field gradients and quadrupole couplings", "method": {"name": "r²SCAN+U (U = 1.7 eV on Mn)", "program": "dft", "known_error": "In our tests on 74 crystals, none a known magnet or with a U, 83 quadrupole couplings lay typically 10% from the measured ones, but small ones can be far off, and in four salts with nearly degenerate d orbitals Fe's Mössbauer splittings were mostly 1.6 to 3 times too large."}, "notes": ["The gradients are for atoms at rest. Vzz is the tensor's principal value of largest size. A coupling is the size of eQVzz/h, for the isotope's tabulated quadrupole moment Q (Stone, IAEA, INDC(NDS)-0833, 2021). A site's number counts its element's sites in the structure's order.", "We haven't compared a gradient at Fr with measurement, so the known error doesn't cover it.", "The gradients are those of the magnetic state, whose order, uneven filling of the orbitals or slight distortion can give a site a gradient or an asymmetry that the structure's symmetry forbids. Where it makes a site's atoms differ, the largest is given. An NQR line leaves out the hyperfine field of that order, which would split it.", "Our tests had no ²H. Where water or a CH₃, NH₃ or NH₄ group turns, a measured coupling is an average, and can be far smaller.", "The values leave out spin–orbit coupling.", "The remaining notes are on the crystal's structure and ground state.", "Nearly all the compounds of Fr from which the hull is built are copies of like elements' compounds, so a missing competing phase is likelier than usual.", "In our tests on five chlorides and bromides, the gap in r²SCAN with a U was up to 1.5 eV too narrow. We have tested no fluoride, whose gap may be several eV too narrow.", "r²SCAN+U can choose the wrong magnetic order, or give one to a crystal that really has none."], "caution": "The crystal's structure or ground state is in some doubt; see the notes after the results.", "structure": {"cell": {"a": 11.922, "b": 6.756, "c": 9.372, "beta": 122.12}, "sites": [["Fr", "4e", 0, 0.2227, 0.25], ["Mn", "4c", 0.25, 0.25, 0], ["O", "8f", 0.1303, 0.351, 0.733], ["H", "8f", 0.0493, 0.2813, 0.6508], ["H", "8f", 0.1707, 0.4047, 0.6735], ["F", "8f", 0.0948, 0.1683, 0.9836], ["F", "8f", 0.2295, 0.4973, 0.5625]], "relaxed_in": "r²SCAN+U (U = 1.7 eV on Mn)", "starting_structure": "a guess, made by putting other elements into another crystal's structure, with its cell estimated from like compounds, by learned potentials and a fit to DFT's volumes"}, "values": {"sites": {"Fr": {"Vzz_1e21_V_per_m2": 11.7, "asymmetry": 0.42}, "Mn": {"Vzz_1e21_V_per_m2": -4.79, "asymmetry": 0.08, "Vzz_axis": "at 90° to its shortest bond (to F)", "isotope": "55Mn", "quadrupole_coupling_size_MHz": 38.2, "highest_NQR_line_MHz": 11.4}, "O": {"Vzz_1e21_V_per_m2": -13.7, "asymmetry": 0.73, "isotope": "17O", "quadrupole_coupling_size_MHz": 8.48, "highest_NQR_line_MHz": 2.34}, "H1": {"Vzz_1e21_V_per_m2": 3.44, "asymmetry": 0.14, "isotope": "2H", "quadrupole_coupling_size_MHz": 0.238, "highest_NQR_line_MHz": 0.187}, "H2": {"Vzz_1e21_V_per_m2": 3.39, "asymmetry": 0.13, "isotope": "2H", "quadrupole_coupling_size_MHz": 0.234, "highest_NQR_line_MHz": 0.183}, "F1": {"Vzz_1e21_V_per_m2": 9.57, "asymmetry": 0.29}, "F2": {"Vzz_1e21_V_per_m2": 10.3, "asymmetry": 0.11}}}, "ground_state": {"method": "r²SCAN+U", "program": "dft", "energy_above_hull_meV_per_atom": 0, "magnetic_order": "ferromagnetic", "kind_of_order_is_decided_in_this_method": false}, "notes_on_the_results": {"notes": ["Among the atoms of Mn, Vzz lies along 2 different directions.", "By Löwdin's projections, Mn's d orbitals hold 4.87 electrons, and dxy + dx²−y² − (dxz + dyz)/2 − dz² is −0.51, with z along the axis of Vzz. These counts move charge from anions to cations, so they compare only between sites with like neighbours, and to about 0.03 electron. A positive imbalance makes Vzz more positive, but uneven p orbitals, which aren't counted, often outweigh it.", "The remaining notes are on the crystal's structure and ground state.", "The magnetic order is undecided, since the lowest states are too close to rank with confidence.", "The gap depends on the order: in r²SCAN+U and on the same k-points, another state, with opposed spins and no net moment, has a gap that is 0.07 eV wider.", "The electrons with a U may settle in several states, and this is the lowest that a search found in this cell."]}, "run_times": {"this_property": ["r²SCAN+U single point with electric field gradients (24 atoms, 144 k-points, spin-polarised): 47 s on 16 vCPUs (Intel Xeon).", "r²SCAN+U single point (24 atoms, 144 k-points, spin-polarised): 2.0 min on 16 vCPUs (Intel Xeon).", "Together these used 45 vCPU-minutes."]}}